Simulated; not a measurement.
{"formula": "CaFe2Ge3", "space_group": "Cmcm", "property": "electric field gradients and quadrupole couplings", "method": {"name": "r²SCAN", "program": "dft", "known_error": "In our tests on 74 crystals, none a known magnet or with a U, 83 quadrupole couplings lay typically 10% from the measured ones, but small ones can be far off, and in four salts with nearly degenerate d orbitals Fe's Mössbauer splittings were mostly 1.6 to 3 times too large."}, "notes": ["The gradients are for atoms at rest. Vzz is the tensor's principal value of largest size. A coupling is the size of eQVzz/h, for the isotope's tabulated quadrupole moment Q (Stone, IAEA, INDC(NDS)-0833, 2021). A site's number counts its element's sites in the structure's order.", "The gradients are those of the magnetic state, whose order, uneven filling of the orbitals or slight distortion can give a site a gradient or an asymmetry that the structure's symmetry forbids. Where it makes a site's atoms differ, the largest is given. An NQR line leaves out the hyperfine field of that order, which would split it.", "The remaining notes are on the crystal's structure and ground state.", "r²SCAN puts the magnetic metals Cr, Fe and Co too low in energy beside many of their compounds, so one that has been made can seem unstable, most of all where that element is among its competing phases.", "r²SCAN can give a metal moments that are too large, or that the real one lacks, and can choose the wrong order."], "caution": "Some of these results are doubtful; see the notes after them.", "structure": {"cell": {"a": 10.09, "b": 7.588, "c": 5.262}, "sites": [["Ca", "4c", 0, 0.1638, 0.25], ["Fe", "8e", 0.3013, 0, 0], ["Ge", "4c", 0, 0.5645, 0.25], ["Ge", "8g", 0.178, 0.7943, 0.25]], "relaxed_in": "r²SCAN", "starting_structure": "a calculated one from the Alexandria database"}, "values": {"sites": {"Ca": {"Vzz_1e21_V_per_m2": -0.5, "asymmetry": 0.83, "Vzz_axis": "along a", "isotope": "43Ca", "quadrupole_coupling_size_MHz": 0.495, "highest_NQR_line_MHz": 0.098}, "Fe": {"Vzz_1e21_V_per_m2": -1.17, "asymmetry": 0.03}, "Ge1": {"Vzz_1e21_V_per_m2": -7.33, "asymmetry": 0.37, "isotope": "73Ge", "quadrupole_coupling_size_MHz": 34.7, "highest_NQR_line_MHz": 5.72}, "Ge2": {"Vzz_1e21_V_per_m2": 6.03, "asymmetry": 0.66, "isotope": "73Ge", "quadrupole_coupling_size_MHz": 28.6, "highest_NQR_line_MHz": 4.59}}}, "ground_state": {"method": "r²SCAN", "program": "dft", "energy_above_hull_meV_per_atom": 167, "magnetic_order": "antiferromagnetic"}, "notes_on_the_results": {"notes": ["At Fe, Ge1 and Ge2, a coarser mesh of k-points may change the gradient by up to a quarter, or by 0.04 × 10²¹ V/m² where it is small.", "Where the asymmetry is near 1, Vzz's sign and axis say little."]}, "run_times": {"this_property": ["r²SCAN single point with electric field gradients, 2 runs (12 atoms, spin-polarised): 1.9 min (480 k-points) and 3.2 min (1,000 k-points) on 16 vCPUs (Intel Xeon)."]}}